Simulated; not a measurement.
{"material": "amorphous Si₈₅Sr₁₅ oxide", "nominal_atomic_percent": {"O": 64.91, "Si": 29.82, "Sr": 5.26}, "how_its_cells_were_made": "The learned potential PET-MAD-S 1.6 cooled 6 melts of about 101 atoms (starting temperature 4200 to 4400 K) at 91 to 96 K/ps, with its pressure corrected to DFT's, to 45% of their starting temperature, and then to 300 K in a few ps. VASP, in r²SCAN+rVV10 without spin, then relaxed each glass's atoms and volume at 0 K. Springs kept the hot anions from pairing. So fast a quench leaves more disorder than a real glass has, and the composition may really crystallise or unmix.", "cell": "Number 2 of 6. One cell's values scatter about the glass's.", "atoms_in_the_cell": {"O": 65, "Si": 30, "Sr": 5}, "structure": {"method": "A learned potential's quench, last relaxed in r²SCAN+rVV10 by our DFT code.", "cubic_cell_side_angstrom": 11.289, "positions_angstrom": {"O": [[4.98, 1.81, 6.78], [11.14, 5.39, 11.25], [5.81, 6.09, 2.04], [1.66, 1.72, 10.61], [5.88, 9.83, 4.22], [3.87, 1.33, 9.13], [3.89, 2.35, 1.2], [3.86, 3.8, 5.52], [4.68, 6.13, 4.41], [4.75, 6.22, 9.94], [8.06, 0.64, 6.81], [6.17, 7.91, 8.39], [1.94, 4.32, 1.21], [10.67, 5.1, 6.16], [8.29, 11.16, 0.61], [3.96, 4.28, 2.79], [2.01, 10.73, 9.32], [7.45, 6.93, 10.06], [3.35, 1.29, 4.77], [10.3, 7.73, 6.01], [3.65, 0.07, 0.05], [6.0, 1.55, 0.16], [6.39, 9.57, 10.5], [8.65, 8.93, 10.75], [6.23, 4.66, 5.96], [0.18, 7.83, 10.18], [5.21, 0.11, 2.17], [2.12, 5.96, 10.03], [1.61, 6.2, 6.99], [9.2, 6.06, 4.21], [4.46, 8.95, 2.11], [8.12, 3.34, 7.3], [3.28, 8.06, 11.2], [8.46, 2.33, 11.23], [10.56, 0.63, 10.91], [4.24, 6.06, 6.95], [1.03, 3.63, 7.47], [1.95, 2.37, 2.88], [0.99, 9.78, 7.01], [6.98, 9.37, 1.84], [3.54, 10.86, 7.22], [6.91, 4.07, 0.79], [0.99, 2.36, 5.19], [7.45, 1.99, 2.38], [1.78, 8.9, 1.98], [8.34, 2.39, 4.87], [5.74, 2.3, 4.35], [5.95, 11.12, 8.13], [10.89, 5.03, 2.48], [8.04, 9.55, 8.29], [10.63, 2.85, 9.54], [1.17, 11.25, 3.97], [8.36, 6.0, 6.73], [7.18, 4.31, 3.4], [8.51, 5.9, 1.72], [6.68, 5.08, 8.5], [3.23, 6.72, 2.2], [10.27, 1.97, 6.74], [3.02, 8.14, 5.85], [11.06, 5.71, 8.71], [8.31, 0.6, 9.35], [1.39, 1.09, 7.46], [10.42, 7.7, 2.49], [11.1, 2.92, 0.82], [3.15, 7.79, 8.51]], "Si": [[4.4, 5.84, 2.83], [4.66, 0.97, 0.94], [7.53, 9.74, 0.39], [9.81, 6.27, 2.72], [1.92, 10.86, 7.67], [0.08, 2.1, 10.7], [7.13, 2.45, 0.87], [5.63, 9.89, 2.68], [8.72, 2.08, 6.41], [0.33, 4.4, 1.2], [7.58, 11.14, 8.14], [0.58, 2.26, 6.72], [2.94, 7.1, 7.03], [3.14, 8.23, 1.55], [7.37, 4.77, 7.06], [4.46, 2.3, 5.32], [2.76, 0.65, 10.12], [2.91, 3.31, 2.03], [7.18, 2.74, 3.8], [3.33, 7.05, 9.96], [4.58, 0.68, 7.84], [7.35, 8.58, 9.55], [7.12, 5.15, 2.02], [1.8, 1.37, 4.17], [9.66, 6.32, 5.73], [0.54, 6.3, 10.08], [8.95, 0.83, 10.79], [6.13, 6.46, 9.17], [0.47, 5.12, 7.33], [4.71, 5.16, 5.69]], "Sr": [[10.54, 8.73, 8.12], [9.02, 4.5, 10.06], [11.06, 9.25, 0.82], [1.0, 8.95, 4.5], [5.2, 9.06, 6.23]]}}, "density": {"method": "The volume that VASP's r²SCAN+rVV10 gave after the learned potential's quench.", "known_error": "It was 4% from the measured density (root mean square) in 45 oxide glasses and dense films.", "g_per_cm3": 2.68}, "thermal_conductivity": {"method": "Calculated by the harmonic theory of Allen and Feldman, in r²SCAN+rVV10 without spin, by our plane-wave PAW DFT code. That relaxed the cell's atoms again at its volume, to 0.003 eV/Å, and found its force constants by perturbation theory, at 500 eV and Γ. They were interpolated to 4×4×4 wavevectors, with the long-ranged forces of the Born charges. A mode's diffusivity sums its couplings to the others by the heat flux, and we gave that sum's delta function a Gaussian's standard deviation of 1.5 meV, which is four spacings of the lower half of the modes. The modes have Bose–Einstein statistics, and the structure is frozen at every temperature. Anharmonicity, the long free paths of sound waves, any electrons' heat and a film's interfaces are left out.", "known_error": "It usually reads low, and it failed its check on films. For about 55 bulk oxide glasses at room temperature, it gave a median 0.8 of the measured value, and 0.65 to 1.1 for eight in ten. About a quarter of those were measured as diffusivities, which we multiplied by our own heat capacities. For 19 oxide and nitride films the median was 0.8 too, but that range was 0.5 to 1.6, and it predicted the changes between one laboratory's films no better than assuming none. In–Zn and In–Ga–Zn oxides read 0.45 to 0.75, and no oxide of Hf or Zr could be checked. Other temperatures are nearly unchecked, and the cold values can be much lower still, as Si₃N₄'s was at 100 K.", "at_300_k_w_per_m_k": 0.764, "along_x_y_and_z_at_300_k_w_per_m_k": [0.919, 0.601, 0.773], "by_temperature_w_per_m_k": {"100 K": 0.389, "150 K": 0.531, "200 K": 0.632, "250 K": 0.707, "300 K": 0.764, "400 K": 0.845, "500 K": 0.897, "600 K": 0.931}}, "dielectric_response": {"method": "Perturbation theory in r²SCAN+rVV10 by our DFT code, on a shifted 2×2×2 mesh, with the ions' part from the harmonic modes at Γ. One soft mode can dominate that part in a cell.", "known_error": "These weren't themselves checked against measurements. In 356 oxide cells both constants were a median 2% above those of a method in VASP, whose static constant erred by about 25% against measured oxides. That one was 1.6 to 1.8 times too high for five of nine films with much La or Zr, and only 0.4 to 0.6 of the four highest measured constants, those of Nb₂O₅, SrTa₂O₆, LaLuO₃ and a bismuth borate.", "electronic_dielectric_constant": 2.34, "static_dielectric_constant": 5.45, "mean_born_charges_e": {"O": -1.65, "Si": 3.18, "Sr": 2.42}}, "run_times": ["r²SCAN+rVV10 relaxation, perturbation theory with a field and Allen–Feldman sums in our DFT code (100 atoms): 411 s on 16 vCPUs (AMD EPYC)."]}